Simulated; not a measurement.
{"formula": "Na6ZnBr8", "space_group": "Fm-3m", "property": "refractive index and optical absorption", "method": {"name": "r²SCAN+rVV10 by independent particles, moved to HSE06's gap, without excitons, local fields, phonons or spin–orbit coupling", "program": "dft", "known_error": "In our tests on 54 crystals with direct gaps over 1.2 eV, it missed the refractive index measured below the gap by 3% on average, while Abbe numbers were about a quarter too high, and absorption near the edge was often only half the measured."}, "notes": ["The onsets rest on HSE06's gap, which is too narrow in such halides, and leave out excitons, which lower a real edge and so take back part of that error. In our tests on five, that gap lay from 1.5 eV under the measured edge of absorption to 0.3 above it.", "The remaining notes are on the crystal's structure and ground state.", "The gap of a halide in r²SCAN+rVV10 is typically 25 to 35% too narrow, by our tests."], "caution": "Some of these results are doubtful; see the notes after them.", "values": {"refractive_index_at_long_wavelengths": 1.73, "electronic_permittivity": 2.98, "refractive_index_at_589_nm": 1.76, "abbe_number": 34, "onset_of_direct_absorption_at_1_per_μm_eV": 4.84, "onset_above_band_gap_eV": 0.09, "onset_of_direct_absorption_at_10_per_μm_eV": 5.68, "direct_absorption_at_589_nm_per_μm": 0, "efficiency_of_an_ideal_solar_cell_0.5_μm_thick_by_direct_absorption_percent": 0.0}, "structure": {"cell": {"a": 11.682}, "sites": [["Na", "24d", 0, 0.25, 0.25], ["Zn", "4a", 0, 0, 0], ["Br", "8c", 0.25, 0.25, 0.25], ["Br", "24e", 0.2275, 0, 0]], "relaxed_in": "r²SCAN+rVV10", "starting_structure": "a calculated one, made by putting other elements into a structure from the Materials Project or the Crystallography Open Database and relaxing it with the learned potential PET-OMat"}, "ground_state": {"method": "r²SCAN+rVV10", "program": "dft", "energy_above_hull_meV_per_atom": 21, "magnetic_order": "none"}, "notes_on_the_results": {"notes": ["Every transition is moved up by 0.74 eV, which makes the least direct gap 4.75 eV, as in HSE06. That is also its band gap.", "The transition across r²SCAN+rVV10's least direct gap, at Γ, is forbidden or nearly so: its Kane energy 2|p|²/m is under 0.01 eV. The first transition at that point whose mean Kane energy is 1 eV or more lies 0.08 eV higher.", "Up to 12 eV, the mean ε₂, smoothed by 0.1 eV, has 5 peaks, of which the lowest in energy and the most prominent are 1.0 at 6.3 eV, 4.6 at 7.7 eV, 5.3 at 9.2 eV and 5.1 at 10.1 eV.", "Spin–orbit coupling, which is left out, narrows the band gap by 0.09 eV, and may move the onsets by as much."]}, "run_times": {"this_property": ["HSE06 single point with band energies (15 atoms, 16 k-points, bands at 2 k-points): 12 s on 16 vCPUs (AMD EPYC).", "r²SCAN+rVV10 single point with independent-particle optics (15 atoms, 4×4×4 k-mesh, 133 bands, k·p interpolation between the k-points): 55 s on 4 vCPUs (Intel Xeon).", "r²SCAN+rVV10 single point with independent-particle optics (15 atoms, 4×4×4 k-mesh, 1 k-point for the optics, 36 empty bands): 33 s on 4 vCPUs (Intel Xeon).", "Together these used 9.1 vCPU-minutes."]}}